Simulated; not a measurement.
{"formula": "Zr5Ru6Sb", "space_group": "Immm", "property": "electric field gradients and quadrupole couplings", "method": {"name": "r²SCAN", "program": "our DFT code", "known_error": "In our tests on 74 crystals, 83 quadrupole couplings of various elements lay typically 10% from the measured ones, and within 25% four times in five, though small ones can be far off."}, "notes": ["The gradients are for atoms at rest. Vzz is the tensor's principal value of largest size. A coupling is the size of eQVzz/h, for the isotope's tabulated quadrupole moment Q (Stone, IAEA, INDC(NDS)-0833, 2021). A site's number counts its element's sites in the structure's order.", "Spin–orbit coupling is left out, which can move the gradients at and beside Sb. In our tests it moved some heavy elements' by next to nothing, and Bi's in Bi₂Se₃ by over half."], "values": {"sites": {"Zr1": {"Vzz_1e21_V_per_m2": 8.19, "asymmetry": 0.47, "isotope": "91Zr", "quadrupole_coupling_size_MHz": 34.9, "highest_NQR_line_MHz": 10.0}, "Zr2": {"Vzz_1e21_V_per_m2": -3.36, "asymmetry": 0.52, "isotope": "91Zr", "quadrupole_coupling_size_MHz": 14.3, "highest_NQR_line_MHz": 4.09}, "Zr3": {"Vzz_1e21_V_per_m2": 0.3, "asymmetry": 0.65, "isotope": "91Zr", "quadrupole_coupling_size_MHz": 1.27, "highest_NQR_line_MHz": 0.356}, "Ru1": {"Vzz_1e21_V_per_m2": 0.47, "asymmetry": 0.68, "isotope": "101Ru", "quadrupole_coupling_size_MHz": 5.27, "highest_NQR_line_MHz": 1.47}, "Ru2": {"Vzz_1e21_V_per_m2": -1.08, "asymmetry": 0.53, "isotope": "101Ru", "quadrupole_coupling_size_MHz": 12.0, "highest_NQR_line_MHz": 3.42}, "Sb": {"Vzz_1e21_V_per_m2": 2.75, "asymmetry": 0.34, "Vzz_axis": "along b", "isotope": "121Sb", "quadrupole_coupling_size_MHz": 36.1, "highest_NQR_line_MHz": 10.6}}}, "structure": {"cell": {"a": 4.587, "b": 6.489, "c": 13.815}, "sites": [["Zr", "2a", 0, 0, 0], ["Zr", "4i", 0, 0, 0.3372], ["Zr", "4j", 0.5, 0, 0.1685], ["Ru", "4h", 0, 0.2525, 0.5], ["Ru", "8l", 0, 0.2495, 0.1663], ["Sb", "2d", 0.5, 0, 0.5]], "relaxed_in": "r²SCAN", "starting_structure": "a guess, made by putting other elements into another crystal's structure, and relaxing or resizing it with learned potentials"}, "ground_state": {"method": "r²SCAN", "program": "our DFT code", "energy_above_hull_meV_per_atom": 40, "magnetic_order": "none"}, "repeats": [{"of": "a calculation of field gradients", "report": ["Electric field gradients at Sb, by VASP in r²SCAN, for the crystal at rest. Vzz is the tensor's principal value of largest size, in 10²¹ V/m², and η its asymmetry. C_Q is the size of eQVzz/h, for ¹²¹Sb, which has spin 5/2 and Q = −543 mb. Every atom is held where it was in our DFT code's calculation of the field gradients.", "Sb: Vzz = +2.76 along b and η = 0.31, so ¹²¹Sb has C_Q = 36.3 MHz and its highest NQR line at 10.7 MHz.", "Vzz at other sites: Zr1 +8.07, Zr2 −3.31, Zr3 +0.30, Ru1 +0.48, Ru2 −1.03.", "Spin–orbit coupling is left out, which can move the gradients at and beside Sb.", "In our tests in r²SCAN, gradients of over 10²¹ V/m² differed between the two codes by 2.5% in the median, and by 14% or more at one site in ten.", "The number of sites follows from the structure, which the repeat holds, so it isn't checked."]}], "notes_on_the_results": {"notes": ["By Löwdin's projections, Sb's p orbital along the axis of Vzz holds 1.11 electrons, and the two across it 1.14 each on average. These counts move charge from anions to cations, so they compare only between sites with like neighbours, and to about 0.03 electron. In our tests an imbalance of under 0.2 electron followed the gradient poorly.", "At Zr1, Zr2, Zr3, Ru1 and Ru2, a coarser mesh of k-points may change the gradient by up to a quarter, or by 0.04 × 10²¹ V/m² where it is small."]}, "run_times": {"this_property": ["Our DFT code, r²SCAN single point with electric field gradients, 2 runs (12 atoms): 11 s (480 k-points) and 17 s (960 k-points) on 16 vCPUs (AMD EPYC).", "Our DFT code, r²SCAN single point (12 atoms, 480 k-points): 16 s on 16 vCPUs (AMD EPYC).", "Together these used 12 vCPU-minutes."]}}